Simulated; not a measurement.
{"formula": "MgGaF6", "space_group": "Fm-3m", "property": "optical response and colour of a metal", "method": {"name": "r²SCAN", "program": "dft", "known_error": "In our tests on 21 metals, its reflectance near 633 nm missed the measured one by 4 percentage points in the median, but by 19 to 28 in copper, TiN and AuAl₂, and in an earlier test by 38 in VN."}, "notes": ["The spectrum is that of independent particles, without local fields or spin–orbit coupling. The free electrons' damping isn't calculated, but taken as 0.1 eV. The transitions between bands are smeared by 0.1 eV, and their lifetimes, which would smooth peaks and dips, are left out.", "A reflectance is a flat surface's at normal incidence, and the colour is that of its mirror reflection in daylight. They and ε are means over polarisations. The film is free-standing and has that mean ε, and the sunlight is AM1.5G. The sphere is far smaller than the wavelength, and a value for a range is a mean over photon energy.", "These are the figures of the magnetic order that is given, and can change much with that order. The plasma energy and colour can be far off if the moments are false.", "The lowest plasmon is taken as the first energy at which ε₁ rises through zero with an ε₂ under 2, or under 5 if that zero is sharp. The strongest peak of energy loss can lie far higher.", "The remaining notes are on the crystal's structure and ground state.", "r²SCAN can give a metal moments that are too large, or that the real one lacks, and can choose the wrong order."], "caution": "The crystal's structure or ground state is in some doubt; see the notes after the results.", "structure": {"cell": {"a": 7.678}, "sites": [["Mg", "4a", 0, 0, 0], ["Ga", "4b", 0.5, 0.5, 0.5], ["F", "24e", 0.2556, 0, 0]], "relaxed_in": "r²SCAN", "starting_structure": "a calculated one from the Alexandria database"}, "values": {"unscreened_plasma_energy_of_free_electrons_eV": 1.55, "lowest_plasmon_eV": 1.58, "interband_onset_eV": null, "width_of_clear_window_above_plasmon_eV": 10.75, "reflectance_percent": {"450 nm": 1, "550 nm": 0, "633 nm": 1, "650 nm": 1}, "permittivity_at_633_nm": {"ε1": 0.71, "ε2": 0.09}, "interband_ε2": {"0.5 eV": 2.6, "0.75 eV": 0.57, "1 eV": 0.42, "1.25 eV": 0.85, "1.5 eV": 0.63, "2 eV": 0.04, "3 eV": 0.1, "5 eV": 0.0}, "colour_CIELAB": {"L*": 2, "a*": 8, "b*": -7, "C*": 11}, "sunlight_absorbed_by_an_opaque_piece_percent": 80, "daylight_through_a_10_nm_film_percent": 100, "absorption_of_a_small_sphere_in_water_um2_per_um3": {"400 to 700 nm": 0.74, "700 to 1350 nm": 8.6}, "mean_interband_ε2_from_800_to_2500_nm": 0.83}, "ground_state": {"method": "r²SCAN", "program": "dft", "energy_above_hull_meV_per_atom": 138, "magnetic_order": "ferromagnetic"}, "notes_on_the_results": {"notes": ["With the transitions between bands, the lowest plasmon lies at 1.58 eV, where the mean ε₁ rises through zero and ε₂, with the free electrons' part, is 0.45.", "Up to 8 eV, the mean ε₂ of the transitions between bands has a local peak of 0.86 at 1.2 eV. It is already over 1 at 0.3 eV, the lowest energy that is looked at, so no onset is given. But it falls under 1 higher up. Counting only energies below 5 eV, it stays there longest from 0.69 eV, and that stretch ends at 12.33 eV. It stays under 1 from the plasmon up to 12.33 eV, which is a clear window of 10.75 eV.", "Between 0.5 and 5 eV, a small sphere of it in water absorbs with its most prominent peak at 0.79 eV, where its cross-section for each volume is 93 μm² per μm³ and ε is −3.4 + 0.89i. The sphere's plasmon needs ε₁ near −3.5 and a small ε₂.", "The remaining notes are on the crystal's structure and ground state.", "The crystal's carriers and moments are those of holes in its anions' p bands. A functional without exact exchange spreads such holes too far, and so can a hybrid on the same symmetric structure. A real crystal would probably trap them, on single anions or in bonds between two, and not be a magnetic metal."]}, "run_times": {"this_property": ["r²SCAN single point with independent-particle optics (8 atoms, 9×9×9 k-mesh, 69 bands, k·p interpolation between the k-points, spin-polarised): 35 s on 4 vCPUs (AMD EPYC)."]}}